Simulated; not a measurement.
{"formula": "Ba4CaLa3Te8", "space_group": "R-3m", "property": "plasma frequency and Fermi velocity", "method": {"name": "r²SCAN+rVV10", "program": "The DFT code and BoltzTraP2 26.3.1", "known_error": "In our tests on 28 metals, its plasma frequencies missed the measured ones by 13% in the median and were mostly too high, most of all in the magnets Fe and FeSn, at 1.7 and 2.6 times the measured."}, "notes": ["BoltzTraP2 interpolated the bands from 765 irreducible k-points. The sums over the Fermi surface are at 300 K, without spin–orbit coupling. The plasma frequency is Drude's, unscreened. All electrons are taken to have one mean free path λ, which isn't calculated. Correlations that make electrons heavier are left out."], "values": {"plasma_frequency_eV": 3.19, "rms_fermi_velocity_1e5_m_per_s": 6.13, "resistivity_times_mean_free_path_1e-16_ohm_m2": 30.3}, "structure": {"cell": {"a": 9.402, "c": 23.531}, "sites": [["Ba", "3a", 0, 0, 0], ["Ba", "9e", 0.5, 0, 0], ["Ca", "3b", 0, 0, 0.5], ["La", "9d", 0.5, 0, 0.5], ["Te", "6c", 0, 0, 0.2435], ["Te", "18h", 0.165, 0.835, 0.5758]], "relaxed_in": "r²SCAN+rVV10", "starting_structure": "a calculated one from the Alexandria database"}, "ground_state": {"method": "r²SCAN+rVV10", "program": "dft", "energy_above_hull_meV_per_atom": 31, "magnetic_order": "none"}, "notes_on_the_results": {"notes": ["On their own k-mesh, these sums have 0.39 states per eV and atom at the Fermi level.", "The resistivity times λ is 30.3 × 10⁻¹⁶ Ω m² in the ab plane and 30.4 along c, with a harmonic mean of 30.3."]}, "run_times": {"this_property": ["r²SCAN+rVV10 single point with band energies, 9 runs (16 atoms, 108 k-points): from 27 s (bands at 19 k-points) to 2.0 min (bands at 765 k-points) on 16 vCPUs, summing to 10 min.", "BoltzTraP2, band interpolation and Boltzmann transport, 5 runs (16 atoms): from 2 s (4 bands, 19 irreducible k-points) to 6 s (6 bands, 765 irreducible k-points) on 4 vCPUs (AMD EPYC), summing to 17 s.", "Together these used 2.7 vCPU-hours."]}}